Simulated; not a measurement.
{"formula": "LiZnN", "space_group": "F-43m", "property": "the gap and the moments in a hybrid functional", "method": {"name": "a hybrid functional, starting from the crystal as relaxed in r²SCAN", "program": "dft", "settings": {"hybrid": "r2SCAN0"}, "run_in": "r²SCAN0", "as_run": ["The DFT code calculated the crystal as relaxed in r²SCAN, with no atom moved, in r²SCAN0, which has 25% exact exchange at every range, with the rest of exchange and correlation from r²SCAN."], "in_general": "Bands and any moments are made self-consistent in the hybrid from the ground state's magnetic order, with atoms held and without spin–orbit coupling. The less a crystal screens, the more exact exchange it needs. In our tests against 125 nonmagnetic solids' measured gaps, HSE06 was mostly nearer where PBE0 gave under 5 eV, which averaged 0.5 too wide. PBE0 was nearer above. Beyond 6.5 eV both fell short. The DFT code gives the levels and the moments, and our own scripts find the band edges among them."}, "notes": ["The DFT code calculated the crystal as relaxed in r²SCAN, with no atom moved, in r²SCAN0, which has 25% exact exchange at every range, with the rest of exchange and correlation from r²SCAN."], "structure": {"cell": {"a": 4.863}, "sites": [["Li", "4a", 0, 0, 0], ["Zn", "4b", 0.5, 0.5, 0.5], ["N", "4c", 0.25, 0.25, 0.25]], "relaxed_in": "r²SCAN", "starting_structure": "a measured one from the Crystallography Open Database"}, "values": {"band_gap_by_r²SCAN0_in_eV": 2.83}, "notes_on_the_results": {"notes": ["Band gap (r²SCAN0): 2.83 eV, direct, at Γ. r²SCAN's own gap is 1.05 eV, and direct."]}, "run_times": {"this_calculation": ["r²SCAN0 single point (3 atoms, 8×8×8 k-mesh): 6 s on 16 vCPUs (AMD EPYC)."]}}